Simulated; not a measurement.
{"step": "CHCHCHCHC* → CHCHCHC* + CH*", "face": "C54-TiSi₂(111)", "about": "Part of a network of reactions for the thermal atomic layer deposition of TiSi2 on itself. The slab was cut from the crystal at rev-vdW-DF2's lattice (a = 4.805, b = 8.267, c = 8.541 Å), and is 6.9 Å thick, with its lowest 42% of atoms held and Si outermost. In rev-vdW-DF2 it had the lowest surface energy of 26 endings of 9 low-index faces that aren't polar, each in its smallest cell, at chemical potentials midway between those of the film's equilibria with its two neighbouring solids. In rev-vdW-DF2's tests of this slab with Cl, CO and an adatom, a finer k-mesh than the energies' moved an energy of adsorption by up to 0.01 eV (1.1%), a wider cell (where the site was the same) by 0.006 eV (0.5%), and more held layers by 0.04 eV (3.5%), where the percentages are of those energies' mean size. The film is taken to be this form of the crystal, though it may grow in another, or be amorphous.", "method": "Plane-wave PAW DFT in our DFT code. rev-vdW-DF2 made the structures and vibrations, from starts that learned potentials proposed, and r²SCAN+rVV10, optB88-vdW and RPBE are single points on those structures. optB88-vdW is close kin to rev-vdW-DF2, so their agreement shows little, and RPBE has no dispersion, so it binds large fragments too weakly. A star marks what is adsorbed. Each fragment is alone in its cell on a clean face, where a film that grows is crowded and rough. Energies are electronic, with no zero-point energy unless they say so. The slab is Ti24Si48, with its lowest 30 atoms held, in a cell of 1.36 nm² by 25 Å, with a dipole correction. Its k-mesh is 2×2 shifted for structures and 3×3 for energies, which are extrapolated from a Gaussian smearing of 0.2 eV. Each energy had a search for lower electronic states. rev-vdW-DF2's also tested for a magnet, and the other methods have spin only where it found one. Wavenumbers are with the slab held still, so by the reduced mass the stretch of a bond to one of its atoms is too low, by up to about half where that atom is much the lighter. Reactants and products are each at their lowest found, and apart, from runs that aren't among those timed here. Atoms count as bonded within 1.22 times the sum of their covalent radii plus 0.1 Å, and hollows of different stacking aren't told apart.", "search": "The learned potential PET-MAD began 18 scans and 40 guesses with the bonds half made, and refined the lowest, which it also tried at 24 other places. Another learned potential climbed from 32 copies of the lowest tops. DFT tried 2 of the lowest paths, and a lower one may exist. Moves between sites and conformers are taken to be faster than the step. One calculator jumped between all these structures, which is the likely cause of any warning on its trajectory's energy.", "known_errors": ["Against 15 barriers of small molecules on Ru, Rh, Ir and NiAl, derived from measurements (three are those of functionals that match molecular beams, one of them RPBE), the mean absolute error was 0.41 eV (46% of the mean size) in rev-vdW-DF2, 0.50 (55%) in r²SCAN+rVV10, 0.35 (39%) in optB88-vdW and 0.16 (18%) in RPBE. On average rev-vdW-DF2 put the 7 from the gas 0.56 eV (77%) too low, the 5 splittings on the surface 0.29 eV (31%) too low and the 3 recombinations 0.28 eV (22%) too high. In rev-vdW-DF2, 29 differences between them of over 0.2 eV (0.87 on average) were 58% off, and 86% had the right sign. So rev-vdW-DF2 missed our pass mark (0.2 eV and 25%, with differences under 50% off and 85% right in sign). RPBE met it. Trends between faces are barely tested. No measured case had a halogen, a precursor or a large ligand, or was on Mo or a silicide.", "A random 162 steps were searched again on PET-MAD alone, about three times as hard and from another seed. In rev-vdW-DF2 its top was over 0.1 eV lower (about 14% of a typical barrier) in 24, and that much higher in 11. Only 10 of the lower ones were converged saddles that lead to the products, and those were at most 0.5 eV lower.", "As a test of the program alone, VASP made r²SCAN+rVV10 single points on the same structures for 1099 steps of smaller fragments without spin. Its barriers differed from our DFT code's by a mean 0.004 eV (0.6% of their mean size), and by at most 0.03."], "outcome": "The top is a saddle that was converged on DFT's forces, with a negative curvature along its mode. DFT relaxations from its two sides gave the structures before and after it. Those could stop at 0.05 eV/Å, so either may be a shelf and no true minimum.", "top_above_the_reactants_eV": {"rev-vdW-DF2": 1.22, "r²SCAN+rVV10": 1.3, "optB88-vdW": 1.34, "RPBE": 1.78, "range": "0.56 eV, 40% of their mean size (0.12 eV without RPBE)"}, "reaction_energy_eV": {"rev-vdW-DF2": 0.1, "r²SCAN+rVV10": 0.09, "optB88-vdW": 0.25, "RPBE": 0.64, "range": "0.55 eV, 204% of their mean size (0.16 eV without RPBE)", "signs": "agree"}, "rates": {"about": "By transition-state theory, at kT/h over the highest in free energy of the top and the two sides, with no tunnelling, diffusion or count of equivalent paths. Where two fragments meet, a constant is per site, and is to be multiplied by both coverages. The adsorbate's atoms vibrate harmonically on a rigid slab, with imaginary modes and those under 50 cm⁻¹ raised to that, which understates the entropy of what is loosely bound.", "°C": [200, 300, 400], "forward": {"rev-vdW-DF2_zero_point_change_to_the_top_eV": -0.13, "rev-vdW-DF2_prefactor_over_the_top_at_300_°C_per_s": "2.0e+12", "log10_rate_constant_per_s": {"rev-vdW-DF2": [0.7, 2.8, 4.3], "r²SCAN+rVV10": [-0.2, 2.0, 3.6], "optB88-vdW": [-0.6, 1.7, 3.3], "RPBE": [-5.3, -2.2, 0.0], "range": [6.0, 5.0, 4.3], "range_without_RPBE": [1.3, 1.1, 1.0]}}, "backward": {"rev-vdW-DF2_zero_point_change_to_the_top_eV": -0.05, "rev-vdW-DF2_prefactor_over_the_top_at_300_°C_per_s": "1.2e+13", "log10_rate_constant_per_s": {"rev-vdW-DF2": [1.7, 3.7, 5.1], "r²SCAN+rVV10": [0.7, 2.9, 4.5], "optB88-vdW": [2.0, 4.0, 5.4], "RPBE": [1.4, 3.5, 5.0], "range": [1.3, 1.1, 0.9], "range_without_RPBE": [1.3, 1.1, 0.9]}}}, "in_rev-vdW-DF2": {"apart": {"CHCHCHCHC*": "C to 2 Si and 1 Ti; C to 1 Si", "CH*": "C to 2 Si and 2 Ti", "CHCHCHC*": "C to 2 Si and 1 Ti; C to 1 Ti (×2); C to 1 Si and 1 Ti"}, "along_the_path": {"before": {"eV_against_the_top_on_the_structures_mesh": -0.49, "parting_C6–C8_Å": 1.53, "bonded": "C to 1 Si and 3 Ti; C to 1 Si and 1 Ti; C to 2 Si and 1 Ti"}, "top": {"eV_against_the_top_on_the_structures_mesh": 0.0, "parting_C6–C8_Å": 2.1, "bonded": "C to 1 Si and 3 Ti; C to 1 Si and 1 Ti; C to 2 Si and 1 Ti"}, "after": {"eV_against_the_top_on_the_structures_mesh": -0.59, "parting_C6–C8_Å": 2.98, "bonded": "C to 1 Si and 3 Ti; C to 1 Si and 1 Ti; C to 2 Si and 2 Ti"}}, "at_the_top": {"bonds_to_the_slab_Å": {"C1–Si(s)": [1.86], "C1–Ti(s)": [2.12, 2.41, 2.51], "C6–Si(s)": [1.94], "C6–Ti(s)": [2.35], "C8–Si(s)": [1.93, 1.99], "C8–Ti(s)": [2.12]}, "own_bonds_Å": {"C1–C2": 1.47, "C2–H3": 1.1, "C2–C4": 1.36, "C4–H5": 1.09, "C4–C6": 1.45, "C6–H7": 1.1, "C8–H9": 1.1}, "bader_charge_e": -3.52, "bader_charges_e": {"C1": -1.44, "C2": -0.04, "H3": 0.02, "C4": -0.03, "H5": 0.03, "C6": -0.76, "H7": 0.04, "C8": -1.43, "H9": 0.09}, "work_function_eV": {"clean": 4.68, "with_it": 4.3}, "d_band_centre_of_the_bonded_atoms_when_clean_eV": 1.1, "largest_move_of_a_slab_atom_Å": 0.8, "wavenumbers_cm-1": "351i 161 189 264 291 361 410 465 511 531 606 718 747 753 830 895 940 971 1047 1148 1196 1343 1488 2976 2998 3029 3050", "structure_Å": "C1 0.00 0.00 -0.11; C2 -0.19 -0.30 1.32; H3 -0.86 0.34 1.91; C4 0.46 -1.31 1.96; H5 0.33 -1.46 3.04; C6 1.29 -2.25 1.22; H7 1.81 -2.99 1.85; C8 3.20 -1.62 0.61; H9 3.65 -1.91 1.57; Ti(s) -1.08 -0.79 -1.75; Ti(s) -0.99 2.15 -0.94; Ti(s) 1.76 -1.43 -0.93; Si(s) 1.41 1.19 -0.35; Si(s) 0.35 -3.43 0.00; Si(s) 3.80 -3.04 -0.66; Si(s) 3.51 0.26 0.28"}}, "notes_on_the_results": {"doubts": ["CHCHCHCHC* moves an atom of the slab by 1.07 Å, so it doesn't simply lie on the face as that was cut.", "CHCHCHC* moves an atom of the slab by 0.76 Å, so it doesn't simply lie on the face as that was cut.", "The top moves an atom of the slab by 0.8 Å, so it doesn't simply lie on the face as that was cut."]}, "run_times": ["a search for a fragment's poses with the learned potential PET-MAD (81 atoms): 679 s on 16 vCPUs (AMD EPYC).", "a search for a step's saddles with the learned potential PET-MAD (81 atoms): 2,100 s on 16 vCPUs (AMD EPYC).", "rev-vdW-DF2 search for a saddle and its ends in our DFT code, with the learned potential PET-MAD choosing the steps (81 atoms): 589 s on 16 vCPUs (AMD EPYC).", "rev-vdW-DF2 relaxation of a slab in our DFT code (72 atoms): 25 s on 16 vCPUs (AMD EPYC).", "rev-vdW-DF2 single point on a slab in our DFT code, with a search for lower electronic states, 3 runs (72 to 81 atoms): 14 to 273 s each on 16 vCPUs (AMD EPYC).", "r²SCAN+rVV10 single point on a slab in our DFT code, with a search for lower electronic states, 2 runs (72 to 81 atoms): 85 to 118 s each on 16 vCPUs (AMD EPYC).", "optB88-vdW single point on a slab in our DFT code, with a search for lower electronic states, 2 runs (72 to 81 atoms): 27 to 63 s each on 16 vCPUs (AMD EPYC, Intel Xeon).", "RPBE single point on a slab in our DFT code, with a search for lower electronic states, 2 runs (72 to 81 atoms): 19 to 24 s each on 16 vCPUs (AMD EPYC).", "searches for saddles and their ends with a learned potential, and not DFT (81 atoms): 43 s on one shared H100.", "rev-vdW-DF2 force constants of an adsorbate by finite differences in our DFT code, 2 runs (81 atoms): 249 to 269 s each on 16 vCPUs (AMD EPYC)."]}